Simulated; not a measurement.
{"formula": "Pb2FeO5", "space_group": "Cmcm", "property": "band gap", "method": {"name": "HSE06, without phonons or spin–orbit coupling", "program": "dft", "known_error": "In our tests HSE06 left no gap in two magnets that are measured to have one of about 1 eV or more."}, "notes": ["The calculation keeps the crystal's symmetry, so it could miss a gap that needs orbitals or charges to order, or atoms to pair.", "The remaining notes are on the crystal's structure and ground state.", "r²SCAN+U can choose the wrong magnetic order, or give one to a crystal that really has none."], "caution": "The crystal's structure or ground state is in some doubt; see the notes after the results.", "structure": {"cell": {"a": 4.155, "b": 10.95, "c": 10.508}, "sites": [["Pb", "8f", 0, 0.1379, 0.074], ["Fe", "4c", 0, 0.8188, 0.25], ["O", "4c", 0, 0.2624, 0.25], ["O", "8f", 0, 0.0566, 0.6188], ["O", "8f", 0, 0.3001, 0.5904]], "relaxed_in": "r²SCAN+U (U = 2.5 eV on Fe)", "starting_structure": "a calculated one from the Open Quantum Materials Database"}, "values": {"band_gap_eV": 0.0, "sizes_of_the_largest_moments_within_atomic_spheres_μB": {"Fe": 3.94}}, "ground_state": {"method": "r²SCAN+U", "program": "dft", "energy_above_hull_meV_per_atom": 130, "band_gap_eV": 0.0, "band_gap_with_spin_orbit_eV": 0.0, "magnetic_order": "antiferromagnetic"}, "notes_on_the_results": {"notes": ["The valence and conduction bands overlap, by at least 0.40 eV.", "The remaining notes are on the crystal's structure and ground state.", "The crystal comes out as a metal with its U, which suits insulators: a U favours moments, and an order of charges or orbitals that would open a gap can be missed."]}, "run_times": {"this_property": ["HSE06 single point with band energies, 2 runs (32 atoms, 40 k-points, bands at 9 k-points, spin-polarised): 3.2 to 5.4 min each on 32 vCPUs (Intel Xeon).", "PBEsol+U single point, 2 runs (32 atoms, 6 k-points, spin-polarised): 20 to 27 s each on 4 vCPUs (Intel Xeon).", "PBEsol+U search for the lowest filling of the orbitals (32 atoms, 6 k-points, spin-polarised, light settings): 47 s on 4 vCPUs (Intel Xeon).", "Together these used 4.7 vCPU-hours."]}}